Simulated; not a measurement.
{"formula": "Ni2TiS3", "space_group": "P2_1/m", "property": "magnetic ground state among collinear orders", "method": {"name": "r²SCAN+rVV10", "program": "dft", "known_error": "On metals of V to Ni other than oxides and halides in our tests, it told rightly whether a magnet has a net moment or is an antiferromagnet in 82 of 96, made strong magnets' net moments 14% too large on average, and gave moments to 13 of 22 that have no magnetic order. Its competing phases and elements may have used any of our builds. Put on one zero, their energies agreed within 0.13 meV per atom in nine of ten, but about one magnetic run in fifty ended in another state."}, "notes": ["The moments are spins alone, and a site's is that within a sphere whose radius is about 0.4 of its atom's shortest bond.", "A label such as Ni1 counts that element's sites, in the structure's order.", "Plain r²SCAN's moments in the antiferromagnetic metals that we tested were about right where the measured ones are large, but 1 to 2 μB too high where those are about 2 μB or less. Plain r²SCAN also gives moments, small or large, to many metals that have no magnetic order.", "Without a U, r²SCAN+rVV10 can turn an insulating sulfide or selenide with moments into a metal, as r²SCAN did GaV₄S₈ in our tests, though most such metals had no gap in HSE06 either."], "caution": "Some of these results are doubtful; see the notes after them.", "values": {"magnetic_order": "antiferromagnetic", "kind_of_order_is_decided_in_this_method": false, "net_moment_μB_per_formula_unit": 0.0, "site_moments_μB": {"Ni1": [0.15, -0.15], "Ni2": [0.62, -0.62], "Ti": [0.04, -0.04], "S1": [0.09, -0.09], "S3": [0.04, -0.04]}, "list_of_orders": [{"order": "spins opposed in none of the Ni2–Ni2 pairs at 2.56 Å and all at 5.74 Å (0.6 μB on only half of the Ni)", "energy_meV_per_magnetic_atom": -2.3}, {"order": "parallel spins", "energy_meV_per_magnetic_atom": 0}, {"order": "another order (0.6 μB on only half of the Ni)", "energy_meV_per_magnetic_atom": 3.0}]}, "structure": {"cell": {"a": 6.424, "b": 3.466, "c": 9.177, "beta": 98.41}, "sites": [["Ni", "2e", 0.0734, 0.25, 0.4191], ["Ni", "2e", 0.6062, 0.25, 0.0813], ["Ti", "2e", 0.2197, 0.25, 0.7046], ["S", "2e", 0.556, 0.25, 0.8336], ["S", "2e", 0.7407, 0.25, 0.4924], ["S", "2e", 0.9511, 0.25, 0.1755]], "relaxed_in": "r²SCAN+rVV10", "starting_structure": "a calculated one from the Alexandria database"}, "ground_state": {"method": "r²SCAN+rVV10", "program": "dft", "energy_above_hull_meV_per_atom": 108}, "notes_on_the_results": {"notes": ["By their coarse meshes of k-points, the list's energies can be several meV off.", "The magnetic order is undecided, since the lowest states are too close to rank with confidence. One of them has a net moment of 1.0 μB per formula unit, and the values are for another. Spins are parallel out to 5.52 Å, and opposed in all of the Ni2–Ni2 pairs at 5.75 Å and in all at 6.42 Å. That leaves out the Ni atoms with smaller moments. The spins form alternating (1 0 −1) layers, 5.6 Å apart.", "This is the lowest state found from 27 collinear starts. The list's distances and energies, per magnetic atom, are from rougher runs with fewer k-points, on the structure relaxed from parallel spins. The order that ends lowest has none of Ni1–Ni1 at 2.55 Å, none of Ni2–Ni2 at 2.56 Å, none of Ni1–Ni2 at 3.99 Å, all at 4.94 Å and all of Ni2–Ni2 at 5.74 Å opposed. With the two compared states relaxed and with the full k-points, this state lies 2.7 meV per magnetic atom below parallel spins. The list leaves out further states, from +26 up. The atoms that count as magnetic here are half of the Ni."]}}